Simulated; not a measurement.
{"formula": "La2O3", "space_group": "P-3m1", "property": "a dopant's or impurity's charge states, levels and formation energy", "of": {"defect": "interstitial Mg"}, "series": ["Guests between the atoms in La2O3 (P-3m1)", "Mg between the atoms in different crystals"], "results": {"r²SCAN": {"method": {"name": "r²SCAN supercell at one k-point, searched from several starting structures in PBEsol, corrected for its size, and set against HSE06's band edges, with the energies of the states that are stable or nearly so from a larger supercell of 120 atoms", "program": "VASP 6.6.1 for the supercells and the alignment of the band edges, and our DFT code for the host's permittivities, gap in HSE06 and competing phases, with our own scripts for the search, the relaxations and the size correction", "known_error": "As it's run here, against 10 measured levels of interstitials (all in Si or Ge), this method was 0.08 eV off on average, or 7% of the gap (18% at worst), where guessing mid-gap is 27% off. Any that it didn't find in the gap (2) count as at its edge. That passed our mark. The tests of the method as it's run here weren't blind: the calculation, and our rules for which values count, were refined after results on those cases had been seen, though nothing was fitted to them. Formation energies were checked only for 8 interstitial 3d metals in Si, and were 0.43 eV (16%) from measured ones on average, and mostly too low.", "formation_energies": "They are VASP's, all raised by 0.02 eV, which is our DFT code's difference from it on single points at a charge of +2, each with its own elements. That is because VASP's PAW files here are lighter."}, "values": {"host_band_gap_in_HSE06_eV": 5.28, "stable_charges": null, "transition_levels": [{"charges": "+2/+1", "above_valence_band_eV": null, "below_conduction_band_eV": null}], "formation_energy_with_fermi_level_at_valence_band_top_eV": {"+2": -4.85, "+1": null}, "formation_energy_with_fermi_level_in_mid_gap_eV": 0.44, "growth_for_these_energies": {"favours_the_defect": "most", "chemical_potentials_from_elements_at_0_K_eV": {"Mg": -0.07}, "in_equilibrium_with": ["solid LaMg₃ from the Materials Project", "solid MgO from the Materials Project"]}}, "bader_charges": {"method": "Bader's partition of r²SCAN's density in our DFT code, on VASP's structures and spins, in units of e. They are usually much smaller than formal charges.", "by_the_cell's_charge": {"+2": {"guest": 1.72, "nearest_neighbours": [{"element": "O", "count": 6, "mean_charge": -1.42, "in_the_perfect_crystal": -1.37}]}, "0": {"guest": 1.08, "nearest_neighbours": [{"element": "O", "count": 3, "mean_charge": -1.47, "in_the_perfect_crystal": -1.37}]}}}, "second_code": {"method": "Our DFT code repeated the stable states in r²SCAN as single points on VASP's structures and spins, with its own PAW files and its own energies of the elements. It then searched each for a lower electronic state, with the spin free and the atoms held. The structures, the band edges, any change in a larger supercell and any hydrogen-like estimate are taken from the first calculation, so those aren't checked.", "formation_energy_from_the_elements_in_mid_gap": {"VASP_eV": 0.35, "dft_eV": 0.36, "difference_as_percent": 4.6}, "search_by_charge": {"+2": "It found no state more than 0.05 eV lower.", "0": "It found no state more than 0.05 eV lower."}}}, "HSE06": {"method": {"name": "HSE06 supercell at one k-point, with the atoms relaxed from where r²SCAN left them after a search in PBEsol, and corrected for its size, with r²SCAN's changes of energy in a larger supercell of 120 atoms", "program": "Our DFT code, after the semilocal runs in VASP 6.6.1, with our own scripts for the search, the relaxations and the size correction", "known_error": "As it's run here, against 9 measured levels of interstitials (all in Si or Ge), this method was 0.13 eV off on average, or 12% of the gap (28% at worst), where guessing mid-gap is 26% off. Any that it didn't find in the gap (2) count as at its edge. That missed our pass mark, since it lacked over a fifth of the levels. It gave no value for 1 more. The tests of the method as it's run here weren't blind: the calculation, and our rules for which values count, were refined after results on those cases had been seen, though nothing was fitted to them."}, "values": {"host_band_gap_eV": 5.23, "stable_charges": null, "transition_levels": [{"charges": "+2/0", "above_valence_band_eV": null, "below_conduction_band_eV": null}]}}, "DD-RSH-CAM": {"method": {"name": "DD-RSH-CAM supercell at one k-point, with the atoms relaxed from where r²SCAN left them after a search in PBEsol, and corrected for its size, with r²SCAN's changes of energy in a larger supercell of 120 atoms", "program": "Our DFT code, after the semilocal runs in VASP 6.6.1, with our own scripts for the search, the relaxations and the size correction", "known_error": "As it's run here, against 9 measured levels of interstitials (all in Si or Ge), this method was 0.23 eV off on average, or 20% of the gap (54% at worst), and mostly too high, where guessing mid-gap is 26% off. Any that it didn't find in the gap (2) count as at its edge. That missed our pass mark, since it lacked over a fifth of the levels. It gave no value for 1 more. The tests of the method as it's run here weren't blind: the calculation, and our rules for which values count, were refined after results on those cases had been seen, though nothing was fitted to them."}, "values": {"host_band_gap_eV": 6.23, "stable_charges": null, "transition_levels": [{"charges": "+2/0", "above_valence_band_eV": null, "below_conduction_band_eV": null}]}}}, "agreement": "No functional gave this defect settled charges or levels, so there are none to compare.", "formation_energy_from_the_elements_in_mid_gap": {"about": "The guest comes from its element at 0 K, and any atom that it replaces returns to its own, so no compound limits their chemical potentials. The Fermi level is in the middle of HSE06's gap, and each method has its own lowest charge there. The elements have r²SCAN's structures and magnetic orders in each method, but for weak moments and moves worth under 0.05 eV, and any change that r²SCAN found in a larger supercell is added in each. Unless it's noted otherwise, the r²SCAN and rev-vdW-DF2 values are VASP's, shifted by our DFT code's difference from it on single points in r²SCAN. The HSE06 value comes from the same code and supercells as its levels, with no dispersion forces. The rev-vdW-DF2 value comes from single points in VASP on r²SCAN's structures and spins, at each charge within 0.5 eV of the lowest in r²SCAN. HSE06's and rev-vdW-DF2's formation energies haven't been checked against measurements.", "r²SCAN": {"program": "VASP, shifted towards our DFT code", "charge": 2, "energy_eV": 0.36}, "HSE06": {"program": "our DFT code", "charge": 2, "energy_eV": 0.49, "by_charge_with_fermi_level_at_valence_band_top_eV": {"+2": -4.74}}, "rev-vdW-DF2": {"program": "VASP, shifted towards our DFT code", "charge": 2, "energy_eV": 0.56}, "agreement": {"on_the_sign": "they agree", "spread_eV": 0.2, "spread_as_percent_of_the_mean_size": 43}}, "explaining_quantities": {"about": "These are for the first supercell, and the charges that came out stable, except those whose energy is only an estimate. Each functional relaxes from the last one's structure, and stops once it's predicted to gain under 8 meV more (16 in r²SCAN, after its first step), so distances may be a few hundredths of an Å off its own minimum, or still the last one's. One k-point can split bonds that should be equal, by as much as 6% for a soft centre in a narrow gap, and so a splitting of that size doesn't show a real distortion. A guest's move off its site may be false too. Orbitals are Kohn–Sham ones at the supercell's one k-point, which misses the band edges, and count from that functional's own valence-band top with no correction for the cell's charge, so they aren't transition levels. The nearest atoms needn't all be bonded.", "host_band_edges_on_r²SCAN's_structure_with_the_mean_potentials_aligned": {"r²SCAN": {"valence_band_top_eV": 0.0, "conduction_band_bottom_eV": 4.24}, "HSE06": {"valence_band_top_eV": -0.69, "conduction_band_bottom_eV": 4.59}}, "host_static_permittivity_in_r²SCAN_principal_values": [26.0, 26.0, 26.7], "r²SCAN": {"moments_and_shares": "within VASP's atomic spheres", "by_charge": {"+2": {"is_settled": false, "nearest_atoms_Å": {"O": [2.21, 2.21, 2.21, 2.22, 2.22, 2.22]}, "largest_move_of_a_host_atom_Å": 0.28, "the_cell's_moment_μB": 0, "highest_filled_orbital": {"eV": 0.01, "percent_on_the_guest": 0}, "lowest_empty_orbital": {"eV": 4.16, "percent_on_the_guest": 0}}, "0": {"is_settled": false, "nearest_atoms_Å": {"O": [1.97, 1.97, 2.02], "La": [2.81]}, "largest_move_of_a_host_atom_Å": 0.74, "the_cell's_moment_μB": 0, "highest_filled_orbital": {"eV": 3.41, "percent_on_the_guest": 12}, "lowest_empty_orbital": {"eV": 4.31, "percent_on_the_guest": 1}}}}, "HSE06": {"moments_and_shares": "Hirshfeld's and Voronoi's, in our DFT code", "by_charge": {"+2": {"is_settled": false, "nearest_atoms_Å": {"O": [2.21, 2.21, 2.21, 2.22, 2.22, 2.22]}, "largest_move_of_a_host_atom_Å": 0.27, "the_cell's_moment_μB": 0, "highest_filled_orbital": {"eV": 0.0, "percent_on_the_guest": 0}, "lowest_empty_orbital": {"eV": 5.21, "percent_on_the_guest": 1}}, "0": {"is_settled": false, "nearest_atoms_Å": {"O": [1.97, 1.98, 2.02], "La": [2.81]}, "largest_move_of_a_host_atom_Å": 0.76, "the_cell's_moment_μB": 0, "highest_filled_orbital": {"eV": 3.89, "percent_on_the_guest": 30}, "lowest_empty_orbital": {"eV": 5.34, "percent_on_the_guest": 2}}}}, "DD-RSH-CAM": {"moments_and_shares": "Hirshfeld's and Voronoi's, in our DFT code", "by_charge": {"+2": {"is_settled": false, "nearest_atoms_Å": {"O": [2.21, 2.21, 2.21, 2.21, 2.21, 2.21]}, "largest_move_of_a_host_atom_Å": 0.28, "the_cell's_moment_μB": 0, "highest_filled_orbital": {"eV": -0.01, "percent_on_the_guest": 0}, "lowest_empty_orbital": {"eV": 6.22, "percent_on_the_guest": 1}}, "0": {"is_settled": false, "nearest_atoms_Å": {"O": [1.95, 1.96, 2.0], "La": [2.8]}, "largest_move_of_a_host_atom_Å": 0.77, "the_cell's_moment_μB": 0, "highest_filled_orbital": {"eV": 4.29, "percent_on_the_guest": 30}, "lowest_empty_orbital": {"eV": 6.37, "percent_on_the_guest": 2}}}}}, "structure": {"host": {"relaxed_in": "r²SCAN", "relaxed_by": "our DFT code", "cell": {"a": 3.935, "c": 6.127}, "sites": [["La", "2d", "1/3", "2/3", 0.2462], ["O", "1a", 0, 0, 0], ["O", "2d", "1/3", "2/3", 0.6461]], "starting_structure": "a calculated one from the Materials Project"}, "defect_in_r²SCAN": {"supercell_vectors_Å": [[7.871, 0.0, -6.127], [-3.935, 6.816, -6.127], [3.935, 6.816, 6.127]], "the_16_nearest_atoms_from_the_guest_by_charge_Å": {"+2, not settled": [["O", -0.01, 2.0, 0.95], ["O", 1.73, -1.0, 0.94], ["O", 1.73, 1.0, -0.95], ["O", -1.73, -1.01, 0.95], ["O", 0.0, -2.01, -0.95], ["O", -1.74, 1.0, -0.95], ["La", -0.01, 2.41, -1.79], ["La", -2.09, 1.2, 1.78], ["La", -2.09, -1.2, -1.79], ["La", 2.08, 1.2, 1.79], ["La", 2.08, -1.21, -1.79], ["La", 0.0, -2.41, 1.79], ["O", -0.01, 0.0, -3.33], ["O", 0.0, 0.0, 3.33], ["O", 3.9, 2.27, 0.89], ["O", -0.02, 4.52, -0.89]], "0, not settled": [["O", -1.23, -1.21, 0.96], ["O", 0.4, 1.71, 0.89], ["O", -1.14, 0.66, -1.53], ["La", -1.23, -1.74, -1.83], ["La", -1.4, 0.85, 2.29], ["La", 0.89, 1.97, -1.81], ["O", 2.79, 0.91, -0.85], ["O", 0.71, -2.89, -1.01], ["La", 2.64, 0.73, 1.55], ["La", 0.81, -2.64, 1.52], ["O", 0.88, -0.43, 3.17], ["La", 2.65, -1.45, -1.47], ["O", 2.87, -1.54, 0.96], ["O", 1.03, -0.5, -3.2], ["O", -3.02, 1.81, 0.94], ["La", -3.1, 1.87, -1.52]]}}}, "notes": {"on all the methods": ["Charges from +2 to 0 were calculated, in a supercell of 60 atoms whose images lie 10.0 Å apart. There, at one mean-value k-point, away from Γ, VASP relaxed 50 defect structures with PBEsol, and then, with r²SCAN, the best at each charge that the defect held. A relaxation stops, often at its first step in the second functional, once it is predicted to gain under 4 meV more in the first or 8 meV in the second (16 after its first step), and that gain is counted. One that runs out of steps may have up to 50 meV left. The size correction (after Kumagai and Oba) uses a static permittivity of 26 to 27 by axis. Of the structures in PBEsol, 36 began from random places, at charges of +2, +1 and 0. Where PBEsol left other forms near the best there, the lowest few were relaxed in r²SCAN too. Last, one in PBEsol began from the best structure of a nearby charge. That stage, with its finds carried to nearby charges, lowered the first supercell's own state by 0.38 eV at +1 and 0.11 eV at 0. Since the first supercell's size can decide between close structures, three more of them, at a charge of +2, were relaxed in r²SCAN in a larger one too. No clearly lower state came of that.", "Much of the conduction-band bottom lies on La, whose 4f levels r²SCAN misplaces, so the defect's levels are less sure than usual. No run was made at a negative charge, since the search stops where PBEsol shows no level of the defect's own for more electrons, so such a state isn't ruled out.", "Only its likeliest places and some random ones were calculated, so a lower one may have been missed.", "A guest that takes a host atom's site, and leaves that atom between the others, can count as this defect too, but the search often misses such forms. The values aren't compared with those of the two as separate defects, which may cost less.", "Only the nearest neighbours are listed, so longer bonds may be left out.", "Every value leaves out spin–orbit coupling, which in r²SCAN hardly changes the host's gap.", "The host was relaxed with its symmetry kept. On a coarser k-mesh that both codes took, VASP's gap with the supercell's PAW files differs from our DFT code's in HSE06 by +0.012 eV (+0.2%), and in DD-RSH-CAM by +0.013 eV (+0.2%).", "DD-RSH-CAM's share of exact exchange comes from the electronic permittivity in r²SCAN, and wasn't made self-consistent. Fitted to the screening in the random-phase approximation on r²SCAN's bands, its inverse range is 1.44 Å⁻¹.", "The search can still miss a lower structure. In 91 settled defects of a random sample, twelve further random starting structures at each charge that they held lowered the least energy at some Fermi level by over 0.1 eV in 11, in r²SCAN's first supercell. The median of those falls was 0.4 eV (17% of the gap), and the largest 1.9 eV. Counting unstable charges too, 27 of 424 states fell by over 0.1 eV. This record's values include no such further random structures.", "At a charge of +1 and 0, the stage with random starts replaced the search's earlier state, for a gain of under 0.5 eV. That earlier state didn't go on to any larger supercell or hybrid, where it could be the lower. ", "To scale any error here, 0.1 eV is 1.9% of this crystal's gap in HSE06. The tests and other runs of ours that the methods' notes cite mostly used earlier builds of the programs."], "on r²SCAN": ["Aligned by the mean electrostatic potential, HSE06's valence-band top lies 0.69 eV below r²SCAN's, and its conduction-band bottom 0.35 eV above r²SCAN's, whose gap is 4.24 eV with the supercell's settings. Unless it is said below, a deep level stays put while those edges move, so its depth changes by that edge's shift.", "With r²SCAN, VASP also relaxed the states that are stable or nearly so in a larger supercell, of 120 atoms whose images lie 13.6 Å apart, and corrected them likewise. That changed their energies by +0.02 eV at +2 and 0.00 eV at 0. The results include those changes, while the structures are the first cell's. Any other charge takes the change of the nearest one that was repeated. Counting from the valence-band top, the first cell alone gave (+2/0) unsettled at 4.70 eV.", "The level (+2/+1) isn't settled: at a charge of +1, the search for a trapped electron found, as its lowest, one that has at most a quarter of its orbital on any one atom, and whose depth this method can't give. Such a carrier can still be a small polaron that one atom shares with its neighbours. By r²SCAN or r²SCAN+rVV10, with the self-interaction taken out, most that we examined had over two thirds of their orbital on seven atoms. Whatever that state's energy, the charges +2 and 0 cross 4.70 eV above the valence-band top and 0.59 eV below the conduction-band bottom.", "At a charge of +2, it has 6 O at 2.22 Å. At a charge of 0, it has 3 O at 1.97 to 2.02 Å, and one La atom has moved 0.7 Å away from it.", "From its element at 0 K, whatever else that would form, it costs 0.07 eV less.", "These further numbers aren't settled. A state at a charge of +1 isn't counted, since a carrier might trap itself more deeply. If it is counted, then by r²SCAN's own states, at +2, +1 and 0, (+2/+1) lies 0.84 eV below the conduction-band bottom, and (+1/0) lies 0.34 eV below the conduction-band bottom. At a charge of +1 the search for a trapped electron found one that is bound by 0.79 eV, but only 17% of it lies on its leading atom. The distortion that traps the electron costs 0.90 eV, so that its light would peak at 3.60 eV.", "Whether a charge more negative than +1 is stable isn't known, since that turns on an energy that this method can't give.", "These numbers aren't settled, and are only for information. The charges that came out stable are +2 and 0. With the Fermi level at the valence-band top, the formation energy came out at 0.33 eV or less at a charge of +1 and 4.55 eV at 0. A bound isn't a run's energy, but that of the next charge with a weakly bound carrier added. Counted from the valence-band top, the runs put the level (+2/0) at 4.70 eV.", "O₂ is taken as no richer than at 1000 K and 1 bar, and all else is at 0 K. With the Fermi level less than 2.42 eV above the valence-band top its energy is below zero, so it would form until it had pushed the Fermi level back.", "HSE06 often makes so wide a gap too narrow, by a few tenths of an eV or, in the widest, by over 2 eV, so levels may lie further from one edge or both than is given, and one just inside the true gap may be missed. The edges' error also passes into the formation energies of charged states, and of those with a shallow or localised carrier.", "The chemical potentials rest on energies at 0 K in r²SCAN, by our DFT code, of the elements, the host and any competing phases, each relaxed within its symmetry and searched for lower magnetic states in small cells. Those phases were picked from lists of known and predicted crystals by earlier calculations and learned potentials' estimates, so one may have been missed. Unmeasured cells that seem to be only the host with a little of the guest weren't counted."], "on HSE06": ["Our DFT code then relaxed the perfect cell and three of the defect's structures in HSE06, on the same lattice. The perfect cell's atoms moved by up to 0.01 Å, which gained 0.02 eV, and the defect's structures were given the same moves beforehand. The valence-band top and the gap of 5.23 eV are HSE06's by our DFT code for the crystal's own cell, whose atoms were relaxed likewise, but on a k-mesh and with its symmetry kept. That narrowed the gap by 0.05 eV.", "At each structure's end our DFT code searched for a lower electronic state, with the net spin free. The atoms were held in that search, so it can miss a state that is lower only once they have moved. For the states that count it found none more than 0.03 eV lower.", "With r²SCAN, VASP also relaxed the states that are stable or nearly so in a larger supercell, of 120 atoms whose images lie 13.6 Å apart, and corrected them likewise. That changed their energies by +0.02 eV at +2 and 0.00 eV at 0. HSE06 wasn't run in that cell, and its energies at those charges are given the same changes. Any other charge takes the change of the nearest one that was repeated.", "As the Fermi level rises through the gap, the defect's charge seems to go from +2 to 0. (+2/0) isn't settled: at a charge of +1, the search for a trapped electron found, as its lowest, one that has at most a quarter of its orbital on any one atom, and whose depth this method can't give. Such a carrier can still be a small polaron that one atom shares with its neighbours. By r²SCAN or r²SCAN+rVV10, with the self-interaction taken out, most that we examined had over two thirds of their orbital on seven atoms. Whatever that state's energy, the charges +2 and 0 cross 4.70 eV above the valence-band top and 0.54 eV below the conduction-band bottom. The charge of 0 may not be stable at all, since the state at a charge of +1 may lie lower. No negative state was found to be stable in the gap.", "Counting from the valence-band top, the study from r²SCAN's energies, in HSE06's gap of 5.28 eV on r²SCAN's structure, has (+2/0) unsettled at 4.70 eV. Not all of that study's levels are settled.", "At a charge of +2, it has 6 O at 2.22 Å. At a charge of 0, it has 3 O at 1.97 to 2.02 Å, and one La atom has moved 0.8 Å away from it.", "The defect's own relaxation in HSE06 gained 0.02 eV at +2 and 0.02 eV at 0.", "These further numbers aren't settled. A state at a charge of +1 isn't counted, since a carrier is held only weakly or loosely, and a distortion that wasn't calculated might trap it. If it is counted, then by HSE06's own states, at +2, +1 and 0, (+2/+1) lies 0.74 eV below the conduction-band bottom, and (+1/0) lies 0.33 eV below the conduction-band bottom.", "HSE06 often makes so wide a gap too narrow, by a few tenths of an eV or, in the widest, by over 2 eV, so levels may lie further from one edge or both than is given, and one just inside the true gap may be missed."], "on DD-RSH-CAM": ["Our DFT code then relaxed the perfect cell and three of the defect's structures in DD-RSH-CAM, on the same lattice. The perfect cell's atoms moved by up to 0.01 Å, which gained 0.05 eV, and the defect's structures were given the same moves beforehand. The valence-band top and the gap of 6.23 eV are DD-RSH-CAM's by our DFT code for the crystal's own cell, whose atoms were relaxed likewise, but on a k-mesh and with its symmetry kept. That narrowed the gap by 0.07 eV. DD-RSH-CAM's share of exact exchange falls from 100% at short range to 22% at long range, which is the inverse of the crystal's electronic permittivity, and is half way between at 0.3 Å.", "At each structure's end our DFT code searched for a lower electronic state, with the net spin free. The atoms were held in that search, so it can miss a state that is lower only once they have moved. For the states that count it found none more than 0.03 eV lower.", "With r²SCAN, VASP also relaxed the states that are stable or nearly so in a larger supercell, of 120 atoms whose images lie 13.6 Å apart, and corrected them likewise. That changed their energies by +0.02 eV at +2 and 0.00 eV at 0. DD-RSH-CAM wasn't run in that cell, and its energies at those charges are given the same changes. Any other charge takes the change of the nearest one that was repeated.", "As the Fermi level rises through the gap, the defect's charge seems to go from +2 to 0. (+2/0) isn't settled: at a charge of +1, the search for a trapped electron found, as its lowest, one that has at most a quarter of its orbital on any one atom, and whose depth this method can't give. Such a carrier can still be a small polaron that one atom shares with its neighbours. By r²SCAN or r²SCAN+rVV10, with the self-interaction taken out, most that we examined had over two thirds of their orbital on seven atoms. Whatever that state's energy, the charges +2 and 0 cross 5.36 eV above the valence-band top and 0.87 eV below the conduction-band bottom. The charge of 0 may not be stable at all, since the state at a charge of +1 may lie lower. No negative state was found to be stable in the gap.", "Counting from the valence-band top, the study from r²SCAN's energies, in HSE06's gap of 5.3 eV, has (+2/0) unsettled at 4.70 eV. Not all of that study's levels are settled.", "At a charge of +2, it has 6 O at 2.21 Å. At a charge of 0, it has 3 O at 1.95 to 2.00 Å, and one La atom has moved 0.8 Å away from it.", "The defect's own relaxation in DD-RSH-CAM gained 0.03 eV at +2 and 0.04 eV at 0.", "These further numbers aren't settled. A state at a charge of +1 isn't counted, since a carrier is held only weakly or loosely, and a distortion that wasn't calculated might trap it. If it is counted, then by DD-RSH-CAM's own states, at +2, +1 and 0, (+2/+1) lies 1.10 eV below the conduction-band bottom, and (+1/0) lies 0.65 eV below the conduction-band bottom.", "In our tests on oxides of Zn, Cd or main-group metals, DD-RSH-CAM's gap was usually wider than the measured one, in nine of them by 0.7 eV on average. So this gap may be too wide, and levels may lie nearer one edge or both than is given."]}, "run_times": ["HSE06 single point, with a search for lower states, in our DFT code (60 atoms): 398 s on 8 vCPUs (Intel Xeon).", "HSE06 relaxation, with a search for lower states, in our DFT code, 4 runs (60 to 61 atoms): 244 to 847 s each on 8 vCPUs (AMD EPYC, Intel Xeon).", "HSE06 band edges of the host in our DFT code (5 atoms): 12 s on 16 vCPUs (AMD EPYC).", "HSE06 relaxation of the host's own cell in our DFT code (5 atoms): 23 s on 8 vCPUs (AMD EPYC).", "HSE06 band edges of the host in our DFT code (5 atoms): 26 s on 8 vCPUs (AMD EPYC).", "DD-RSH-CAM single point, with a search for lower states, in our DFT code (60 atoms): 880 s on 8 vCPUs (Intel Xeon).", "DD-RSH-CAM relaxation, with a search for lower states, in our DFT code, 4 runs (60 to 61 atoms): 547 to 3,657 s each on 8 vCPUs (AMD EPYC, Intel Xeon).", "DD-RSH-CAM band edges of the host in our DFT code (5 atoms): 14 s on 16 vCPUs (AMD EPYC).", "DD-RSH-CAM relaxation of the host's own cell in our DFT code (5 atoms): 40 s on 8 vCPUs (Intel Xeon).", "DD-RSH-CAM band edges of the host in our DFT code (5 atoms): 98 s on 8 vCPUs (Intel Xeon).", "HSE06 single point of a reference in our DFT code (2 atoms): 24 s on 8 vCPUs (AMD EPYC).", "r²SCAN single point, with a search for lower states, in our DFT code, 3 runs (60 to 61 atoms): 79 to 254 s each on 8 vCPUs (Intel Xeon).", "r²SCAN single point of a reference in our DFT code (2 atoms): 4 s on 8 vCPUs (AMD EPYC)."]}